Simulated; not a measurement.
{"formula": "Mg30FeSnO32", "space_group": "P4/mmm", "property": "relaxed structure and formation energy", "method": {"name": "r²SCAN+U (U = 2.5 eV on Fe)", "program": "dft", "known_error": "On oxides and halides with a U in our tests, it missed measured formation enthalpies by 0.03 eV per atom and volumes by 1% on average. Its competing phases and elements may have used any of our builds. Put on one zero, their energies agreed within 0.13 meV per atom in nine of ten, but about one magnetic run in fifty ended in another state."}, "notes": ["A learned potential took the relaxation's first steps, and DFT finished it. No distortion of lower symmetry was looked for, except any that an order of spins or orbitals brings, so the crystal may be unstable against one.", "The values with spin–orbit coupling rest on a further run, with no atom moved and the spins started along c. All the others leave it out.", "The hull is built from a list of measured and predicted phases of these elements, in the same method. Most of those were relaxed by a learned potential and then loosely by DFT, which in a few left the potential's cell as it was.", "The energies of the metals with a U, and of O₂, F₂ and Cl₂, each have a shift that is fitted to measured formation enthalpies.", "A label such as Mg1 counts that element's sites, in the structure's order.", "The formation energy is relative to hcp Mg, Fe's fitted energy, grey Sn and O₂'s fitted energy.", "In our tests on oxides, the gap in r²SCAN with a U missed measured ones by 0.5 eV on average, and was about as often too wide as too narrow.", "r²SCAN+U can choose the wrong magnetic order, or give one to a crystal that really has none."], "caution": "Some of these results are doubtful; see the notes after them.", "values": {"formation_energy_eV_per_atom": -2.884, "energy_above_hull_meV_per_atom": 65, "band_gap_eV": 2.28, "density_g_per_cm3": 3.82, "volume_Å3_per_atom": 9.61, "magnetic_order": "antiferromagnetic", "kind_of_order_is_decided_in_this_method": true, "net_moment_μB_per_formula_unit": 0.0, "formation_energy_with_spin_orbit_eV_per_atom": -2.884, "band_gap_with_spin_orbit_eV": 2.27, "dimensions_of_bonding": 3, "is_polar": false, "nearest_neighbours_Å": {"Fe–O": 1.96, "Mg–O": 1.96, "Sn–O": 2.29}, "neighbours": {"Mg1, Mg2 and Mg4": "6 O at 2.04 to 2.14 Å [MgO₆ octahedron]", "Mg3": "6 O (2 at 1.96, 2 at 2.14 and 2 at 2.16 Å) [MgO₆ octahedron, uneven bonds]", "Mg5, Mg6, Mg7 and Mg8": "6 O at 2.08 to 2.19 Å [MgO₆ octahedron, angles 86 to 97°]", "Fe": "6 O (2 at 1.96 and 4 at 2.22 Å, the nearest two 180° apart) [FeO₆ octahedron, uneven bonds]", "Sn": "6 O (2 at 2.29 and 4 at 2.30 Å) [SnO₆ octahedron]", "O1, O3, O4, O5 and O8": "6 Mg at 2.08 to 2.16 Å", "O2": "1 Fe at 1.96 Å, 4 Mg at 2.19 Å and 1 Sn at 2.29 Å", "O6": "5 Mg (1 at 2.04, 2 at 2.09 and 2 at 2.13 Å) and 1 Fe at 2.22 Å", "O7": "5 Mg (1 at 1.96, 2 at 2.16 and 2 at 2.17 Å) and 1 Sn at 2.30 Å"}, "shortest_distances_of_other_pairs_Å": {"Mg–Mg": 2.94, "Mg–Fe": 3.01, "Mg–Sn": 3.06}, "lowest_mixture_of_other_formulas": [{"formula": "MgO", "space_group": "Fm-3m", "share_of_atoms": 0.875, "formation_energy_eV_per_atom": -3.047, "structure_is_from": "the Materials Project"}, {"formula": "Mg2SnO4", "space_group": "P4_122", "share_of_atoms": 0.109, "formation_energy_eV_per_atom": -2.595, "structure_is_from": "Alexandria"}, {"formula": "Fe", "share_of_atoms": 0.016}], "energy_above_that_mixture_meV_per_atom": 65}, "structure": {"cell": {"a": 8.515, "c": 8.487}, "sites": [["Mg", "1a", 0, 0, 0], ["Mg", "1b", 0, 0, 0.5], ["Mg", "2e", 0, 0.5, 0.5], ["Mg", "2f", 0, 0.5, 0], ["Mg", "4j", 0.25, 0.25, 0], ["Mg", "4k", 0.2455, 0.2455, 0.5], ["Mg", "8s", 0.2492, 0, 0.2492], ["Mg", "8t", 0.2438, 0.5, 0.2457], ["Fe", "1c", 0.5, 0.5, 0], ["Sn", "1d", 0.5, 0.5, 0.5], ["O", "2g", 0, 0, 0.2495], ["O", "2h", 0.5, 0.5, 0.2304], ["O", "4i", 0, 0.5, 0.2479], ["O", "4l", 0.2482, 0, 0], ["O", "4m", 0.2465, 0, 0.5], ["O", "4n", 0.2396, 0.5, 0], ["O", "4o", 0.2297, 0.5, 0.5], ["O", "8r", 0.2506, 0.2506, 0.2503]], "relaxed_in": "r²SCAN+U (U = 2.5 eV on Fe)", "before_relaxation": {"source": "a calculated one from the Materials Project", "space_group": "P4/mmm", "cell": {"a": 8.619, "c": 8.594}, "sites": [["Mg", "1a", 0, 0, 0], ["Mg", "1b", 0, 0, 0.5], ["Mg", "2e", 0, 0.5, 0.5], ["Mg", "2f", 0, 0.5, 0], ["Mg", "4j", 0.2501, 0.2501, 0], ["Mg", "4k", 0.2456, 0.2456, 0.5], ["Mg", "8s", 0.2494, 0, 0.2492], ["Mg", "8t", 0.244, 0.5, 0.2455], ["Fe", "1c", 0.5, 0.5, 0], ["Sn", "1d", 0.5, 0.5, 0.5], ["O", "2g", 0, 0, 0.2496], ["O", "2h", 0.5, 0.5, 0.2309], ["O", "4i", 0, 0.5, 0.2479], ["O", "4l", 0.2483, 0, 0], ["O", "4m", 0.2467, 0, 0.5], ["O", "4n", 0.24, 0.5, 0], ["O", "4o", 0.2304, 0.5, 0.5], ["O", "8r", 0.2508, 0.2508, 0.2503]]}}, "notes_on_the_results": {"notes": ["Through its 6 O, each Mg shares edges with 10 to 12 Mg, 0 to 1 Fe and 0 to 1 Sn, and corners with 4 to 6 Mg (Mg–O–Mg 173 to 180°), 0 to 2 Fe and 0 to 2 Sn. Through its 6 O, Fe shares edges with 12 Mg, and corners with 4 Mg and 2 Sn. Through its 6 O, Sn shares edges with 12 Mg, and corners with 4 Mg and 2 Fe.", "No other structure of this formula was found to lie lower.", "The lowest calculated mixture of competing phases rests on the fitted energy of Fe, with which that metal's compounds are usually off by 0.1 eV for each of its atoms, and seldom by over 0.3. Alloys and other metal-rich compounds of Fe are left out in r²SCAN+U, and one of them might lower the mixture.", "Occupations of the d shells' natural orbitals, out of 1 for each spin, with U = 2.5 eV on Fe: Fe, majority 1.00 × 4, 0.98 and minority 0.99, 0.18, 0.08, 0.05 × 2.", "The electrons with a U may settle in several states, and this is the lowest that a search found in this cell.", "Whether the band gap is direct is left open, since the calculated cell, of 128 atoms, is nearly 64 copies of a smaller one, whose bands it folds together."]}, "run_times": {"relaxation_and_ground_state": ["The learned potential PET-OMat, first guess at the structure, which DFT may not use (64 atoms): 12 s on 4 vCPUs (Intel Xeon).", "r²SCAN+U single point, 15 runs: from 20 s (64 atoms, 3×3×3 k-mesh, light settings) to 4.9 min (128 atoms, 8 k-points, spin-polarised, light settings) on 4 vCPUs, summing to 24 min.", "r²SCAN+U search for the lowest filling of the orbitals (64 atoms, 4 k-points, spin-polarised, light settings): 63 s on 16 vCPUs (AMD EPYC).", "r²SCAN+U search for the lowest filling of the orbitals (128 atoms, 4 k-points, spin-polarised, light settings): 4.7 min on 4 vCPUs (AMD EPYC 9R45).", "r²SCAN+U relaxation (64 atoms, 3×3×3 k-mesh, spin-polarised, 5 steps): 57 s on 4 vCPUs (Intel Xeon 6975P-C).", "r²SCAN+U single point with band energies, 2 runs (128 atoms, spin-polarised): 43 s (2×2×2 k-mesh, bands at 10 k-points) and 2.4 min (3×3×3 k-mesh, bands at 33 k-points) on 16 vCPUs (AMD EPYC).", "r²SCAN+U single point with band energies, 2 runs (128 atoms, 3×3×3 k-mesh, spin-polarised): 5 s (bands at 10 k-points) and 6 s (bands at 17 k-points) on one H100 GPU.", "r²SCAN+U+SOC single point with band energies (128 atoms, 2×2×2 k-mesh, bands at 10 k-points): 5.4 min on 16 vCPUs (AMD EPYC).", "Together these used 4.6 vCPU-hours and 12 s of an H100."]}}